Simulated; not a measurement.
{"formula": "Pt2AuGa2", "space_group": "P4/mbm", "property": "Bader charges", "method": {"name": "r²SCAN, with Bader's analysis of the density", "program": "our DFT code", "known_error": "In our tests on over 100 crystals, our DFT code's and VASP's mean charges of an element differed by 0.01 e in the median, and by about 0.3 e at most, in perchlorates, where our DFT code's match a calculation with all the electrons."}, "notes": ["A Bader charge is not an oxidation state: in a salt it's usually smaller, and in an alloy it also counts how the atoms share the space.", "Our own script averages the atoms' charges, and gives any maximum of the density on a bond between two like atoms of a non-metal or metalloid to those atoms.", "Electrons between the atoms, as in an electride, count as an atom's unless the density has a maximum there.", "The values leave out spin–orbit coupling."], "structure": {"cell": {"a": 7.445, "c": 2.835}, "sites": [["Pt", "4g", 0.1437, 0.6437, 0], ["Au", "2a", 0, 0, 0], ["Ga", "4h", 0.3454, 0.8454, 0.5]], "relaxed_in": "r²SCAN", "starting_structure": "a calculated one from the Alexandria database"}, "values": {"mean_charges_e": {"Pt": -0.8, "Au": -0.14, "Ga": 0.87}, "mean_basin_volumes_Å3": {"Pt": 18.7, "Au": 19.1, "Ga": 11.0}}, "ground_state": {"method": "r²SCAN", "program": "our DFT code", "energy_above_hull_meV_per_atom": 69, "magnetic_order": "none"}, "run_times": {"this_property": ["Our DFT code, r²SCAN single point with Bader charges (10 atoms, 550 k-points): 24 s on 4 vCPUs (Intel Xeon)."]}}